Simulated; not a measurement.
{"formula": "Na2S", "space_group": "Fm-3m", "property": "the elastic constants, and the bulk, shear and Young's moduli", "method": {"name": "small strains, starting from the crystal as relaxed in vdW-DF-cx", "program": "VASP 6.6.1", "run_in": "vdW-DF-cx", "as_run": ["VASP strained the relaxed crystal, in vdW-DF-cx."], "in_general": "The cell is strained slightly along each independent direction, its atoms are relaxed, and the elastic constants are read from the stresses, in the ground state's own method and magnetic order. The moduli are Hill's means for a dense polycrystal at 0 K. They say how a perfect crystal gives at first, and nothing of when it yields or breaks. Our DFT code, VASP or ABINIT gives the forces and stresses, and our own scripts fit the constants to them. Outside our DFT code they also relax the atoms, and they correct VASP's stress for its cutoff."}, "notes": ["VASP strained the relaxed crystal, in vdW-DF-cx."], "values": {"bulk_modulus_in_GPa": 28, "shear_modulus_in_GPa": 18, "Young's_modulus_in_GPa": 44}, "structure": {"cell": {"a": 6.565}, "sites": [["Na", "8c", 0.25, 0.25, 0.25], ["S", "4a", 0, 0, 0]], "relaxed_in": "vdW-DF-cx", "starting_structure": "a measured one from the Crystallography Open Database"}, "notes_on_the_results": {"notes": ["Elastic constants in GPa (atoms relaxed under strains of about 1%): C₁₁ = 52.8, C₁₂ = 15.3, C₄₄ = 17.0.", "A polycrystal, by Hill's mean: bulk modulus 27.8 GPa, shear modulus 17.7 GPa, Young's modulus 43.8 GPa, Poisson's ratio 0.24."]}, "run_times": {"this_calculation": ["The learned potential PET-OMat, finite-difference Hessian to precondition DFT's relaxation, 2 runs (3 atoms): 10 s each on 4 vCPUs (AMD EPYC).", "VASP, vdW-DF-cx relaxation in a fixed cell for the elastic constants, 2 runs (3 atoms, 7×7×7 k-mesh, 2 steps): 27 to 31 s each on 16 vCPUs.", "Together these used 17 vCPU-minutes."]}}